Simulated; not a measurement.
{"formula": "Sr3Co2TaO9", "space_group": "C2", "property": "Bader charges", "method": {"name": "r²SCAN+U (U = 2.3 eV on Co), with Bader's analysis of the density", "program": "our DFT code", "known_error": "In our tests on over 100 crystals, our DFT code's and VASP's mean charges of an element differed by 0.01 e in the median, and by about 0.3 e at most, in perchlorates, where our DFT code's match a calculation with all the electrons."}, "notes": ["Sites are numbered by element in the order of the structure's list, and are given only where an element's atoms differ by 0.05 e or more.", "A Bader charge is not an oxidation state: in a salt it's usually smaller, and in an alloy it also counts how the atoms share the space.", "Our own script averages the atoms' charges, and gives any maximum of the density on a bond between two like atoms of a non-metal or metalloid to those atoms.", "The values leave out spin–orbit coupling.", "The remaining notes are on the crystal's structure and ground state.", "In our tests on oxides, the gap in r²SCAN with a U missed measured ones by 0.5 eV on average, and was about as often too wide as too narrow.", "r²SCAN+U can choose the wrong magnetic order, or give one to a crystal that really has none.", "With a U, an order of the d orbitals can distort a crystal far more than it really does."], "values": {"mean_charges_e": {"Sr": 1.64, "Co": 1.75, "Ta": 2.95, "O": -1.26}, "charges_of_unlike_sites_e": {"O1": -1.16, "O2": -1.32, "O3": -1.3, "O4": -1.32, "O5": -1.17}, "mean_basin_volumes_Å3": {"Sr": 15.7, "Co": 7.2, "Ta": 8.7, "O": 12.4}}, "structure": {"cell": {"a": 9.61, "b": 5.558, "c": 6.805, "beta": 90.55}, "sites": [["Sr", "2a", 0, 0, 0], ["Sr", "4c", 0.1655, 0.5024, 0.3239], ["Co", "4c", 0.1665, 0.5038, 0.8384], ["Ta", "2b", 0, 0.0072, 0.5], ["O", "2a", 0, 0.4853, 0], ["O", "4c", 0.082, 0.7702, 0.6728], ["O", "4c", 0.0845, 0.2717, 0.6658], ["O", "4c", 0.1673, 0.0115, 0.3359], ["O", "4c", 0.2496, 0.2043, 0.9936]], "relaxed_in": "r²SCAN+U (U = 2.3 eV on Co)", "starting_structure": "a calculated one from the Alexandria database"}, "ground_state": {"method": "r²SCAN+U", "program": "our DFT code", "energy_above_hull_meV_per_atom": 34, "magnetic_order": "antiferromagnetic"}, "notes_on_the_results": {"notes": ["The remaining notes are on the crystal's structure and ground state.", "The crystal's relaxation began in space group P-3m1 with 15 atoms in the primitive cell, and didn't keep that symmetry."]}, "run_times": {"this_property": ["Our DFT code, r²SCAN+U single point with Bader charges (30 atoms, 120 k-points, spin-polarised): 88 s on 16 vCPUs (AMD EPYC)."]}}